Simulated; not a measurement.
{"formula": "SrMgBiH", "space_group": "P4/nmm", "property": "band gap under pressure", "method": {"name": "r²SCAN, from cells of slightly less and more volume with the shape and atoms relaxed, at 0 K", "program": "dft", "known_error": "In our tests of r²SCAN on nine mostly stiff crystals without moments, the gap's dE/d ln V was on average 1.0 eV from the measured one and its dE/dP 7 meV per GPa, though a soft crystal's error per GPa can be many times that."}, "notes": ["The remaining notes are on the crystal's structure and ground state.", "Without spin–orbit coupling, the gap in r²SCAN of a compound of Pb, Bi or Po can be far wider than the real one, as it is in PbTe and Bi₂Te₃.", "With spin–orbit coupling a gap in r²SCAN is usually too narrow, so it needn't be nearer the real one than the gap without."], "caution": "Some of these results are doubtful; see the notes after them.", "values": {"gap_slope_with_pressure_meV_per_GPa": -68.7, "gap_slope_with_log_volume_eV": 2.34, "least_direct_gap_slope_with_log_volume_eV": null, "hydrostatic_bulk_modulus_GPa": 34.1}, "structure": {"origin_choice": 2, "cell": {"a": 4.566, "c": 9.28}, "sites": [["Sr", "2c", 0.25, 0.25, 0.3761], ["Mg", "2a", 0.75, 0.25, 0], ["Bi", "2c", 0.25, 0.25, 0.8011], ["H", "2b", 0.75, 0.25, 0.5]], "relaxed_in": "r²SCAN", "starting_structure": "a calculated one from the Alexandria database"}, "ground_state": {"method": "r²SCAN", "program": "dft", "energy_above_hull_meV_per_atom": 0, "band_gap_eV": 0.82, "band_gap_with_spin_orbit_eV": 0.38, "magnetic_order": "none"}, "notes_on_the_results": {"notes": ["With 2% less and more volume (steps of 0.02 in ln V), and the shape and atoms relaxed, the pressure changes by +0.71 and −0.65 GPa, which is a bulk modulus of 34.1 GPa. Each 1% of volume changes a by 0.22% and c by 0.55%.", "The r²SCAN gap changes by −47 meV when squeezed and by +47 meV when stretched, so dE/d ln V is 2.34 eV and dE/dP is −68.7 meV per GPa.", "The least direct gap changes by −41 meV when squeezed and by −3 meV when stretched. Those make no single slope. The squeezed side alone gives a dE/d ln V of 2.06 eV and the stretched side −0.16, and neither counts as a result.", "Spin–orbit coupling more than halves the gap in r²SCAN, so these values, which leave it out, may be far off."]}, "run_times": {"this_property": ["r²SCAN relaxation in a fixed cell, 5 runs (8 atoms, 192 k-points): from 20 s (1 step) to 28 s (3 steps) on 4 vCPUs (Intel Xeon), summing to 1.9 min.", "r²SCAN single point with band energies, 3 runs (8 atoms, 128 k-points, bands at 31 k-points): 11 to 16 s each on 4 vCPUs (Intel Xeon), summing to 43 s.", "Together these used 11 vCPU-minutes."]}}